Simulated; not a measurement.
{"formula": "Cs2MgF4", "space_group": "I4/mmm", "property": "band gap under pressure", "method": {"name": "r²SCAN, from cells of slightly less and more volume with the shape and atoms relaxed, at 0 K", "program": "dft", "known_error": "In our tests of r²SCAN on nine mostly stiff crystals without moments, the gap's dE/d ln V was on average 1.0 eV from the measured one and its dE/dP 7 meV per GPa, though a soft crystal's error per GPa can be many times that."}, "notes": ["The remaining notes are on the crystal's structure and ground state.", "The gap of a halide in r²SCAN is typically 25 to 35% too narrow, by our tests."], "caution": "Some of these results are doubtful; see the notes after them.", "values": {"gap_slope_with_pressure_meV_per_GPa": null, "gap_slope_with_log_volume_eV": null, "least_direct_gap_slope_with_log_volume_eV": null, "hydrostatic_bulk_modulus_GPa": 36.9}, "structure": {"cell": {"a": 4.182, "c": 14.724}, "sites": [["Cs", "4e", 0, 0, 0.3498], ["Mg", "2a", 0, 0, 0], ["F", "4c", 0, 0.5, 0], ["F", "4e", 0, 0, 0.1338]], "relaxed_in": "r²SCAN", "starting_structure": "a calculated one, made by putting other elements into a structure from the Materials Project or the Crystallography Open Database and relaxing it with the learned potential PET-OMat"}, "ground_state": {"method": "r²SCAN", "program": "dft", "energy_above_hull_meV_per_atom": 3, "band_gap_eV": 7.31, "magnetic_order": "none"}, "notes_on_the_results": {"notes": ["With 2% less and more volume (steps of 0.02 in ln V), and the shape and atoms relaxed, the pressure changes by +0.80 and −0.67 GPa, which is a bulk modulus of 36.9 GPa. Each 1% of volume changes a by 0.25% and c by 0.50%.", "The r²SCAN gap changes by +48 meV when squeezed and by −140 meV when stretched. Those make no single slope. The squeezed side alone gives a dE/d ln V of −2.42 eV and the stretched side −7.01, and neither counts as a result.", "The least direct gap changes by −12 meV when squeezed and by −151 meV when stretched. Those make no single slope. The squeezed side alone gives a dE/d ln V of 0.62 eV and the stretched side −7.55, and neither counts as a result."]}, "run_times": {"this_property": ["r²SCAN relaxation in a fixed cell, 7 runs (7 atoms, 400 k-points): from 9 s (1 step) to 22 s (4 steps) on 4 vCPUs (Intel Xeon), summing to 1.9 min.", "r²SCAN single point with band energies, 3 runs (7 atoms, 64 k-points, bands at 39 k-points): 9 to 10 s each on 4 vCPUs (Intel Xeon), summing to 29 s.", "Together these used 9.7 vCPU-minutes."]}}